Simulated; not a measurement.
{"material": "amorphous Al₀.₇Ta₀.₃O₁.₅₄N₀.₁₇ on GaN", "family": "amorphous insulators on GaN and silicon carbide", "design": {"channel": "GaN", "host": "Al", "guest": "Ta", "share": 0.3, "nitrogen": 0.1}, "what": "one periodic stack of amorphous Al₀.₇Ta₀.₃O₁.₅₄N₀.₁₇ and GaN(0001), with two interfaces", "formula": "Al31Ga120Ta13H18N128O76", "method": "Quenched from the melt with the learned potential PET-MAD, and partly relaxed in r²SCAN with the channel's inner planes held. The barriers use this stack's line-up, HSE06 edges for the channel, and dielectric-dependent PBE0 edges for the vibrating glass. The channel is two mirrored halves, whose backs are capped with hydrogen and face each other across a gap.", "check_against_measurements": {"summary": "Barriers for holes were compared with 18 photoemission values from three groups, mostly of simple oxides on GaN. A change of insulator within one group's values was 0.63 eV off, against 1.03 eV for predicting no change, but among the metal oxides alone it was hardly better than predicting no change. Barriers for electrons failed the same check (1.6 eV off, no better than no change), and oxynitrides, the interface's own dipole and the other properties are unchecked.", "properties": {"barrier for holes": {"bar": "missed, with an error in a change of 0.63 eV, where 0.5 was allowed and predicting no change gives 1.03", "least_change_taken_as_resolved": "0.65 eV"}}, "failed": {"barrier for electrons": "an error in a change of 1.63 eV, against a bar of 0.50 and 1.60 for predicting no change"}}, "known_limit": "Against 12 measured cases on GaN and SiC, ten of this method's conduction edges were within about 0.8 eV, as often high as low. MgO's was about 3 eV too low, and that of an oxide of Al and Ti 1.5 eV too high. So a change in the barrier for electrons between insulators was no better than predicting none.", "caveats": ["By our own rule, a cell is partly crystallised if its cations' strongest Bragg peak is over half a perfect crystal's. Glassy ones have 0.15 to 0.4 of it, and some lie between.", "The hybrid's gaps of these glasses can miss those of real films by about 2 eV either way. Silica's is 9.9 eV against a measured 8.9 (Afanas'ev and Stesmans, 2000), and MgO's barriers on GaN are 2.3 eV for holes and 0.1 for electrons, against a measured 1.2 and 2.8 (Supardan and colleagues, 2019)."], "against_photoemission": "This very pair wasn't compared. In the check's Al₂O₃ on GaN, the insulator's conduction edge over the channel's valence edge is 0.13 eV above the median of 3 series of measurements (whose values span 0.8 eV), and the barrier for holes is within 0.1 eV of the median of 2 series of measurements (whose values span 0.8 eV). Nitrogen moves the valence edge, and this design may miss by another amount.", "quench_ps": 13.8, "partly_crystallised": false, "strongest_bragg_peak_of_the_cations": 0.163, "barriers_ev": {"electrons": 1.498, "holes": 1.42}, "r2scan_gap_at_one_k_point_ev": 2.405, "largest_force_left_ev_angstrom": 0.144, "structure_from_learned_potential": {"lattice_angstrom": [[9.567, 5.524, 0.0], [-9.567, 5.524, 0.0], [0.0, 0.0, 45.966]], "sites_fractional": [["Ga", 0.0032, 0.5039, 0.6094], ["Ga", 0.1716, 0.8404, 0.6105], ["Ga", 0.0037, 0.0063, 0.6089], ["Ga", 0.1693, 0.338, 0.6105], ["Ga", 0.3357, 0.672, 0.6114], ["Ga", 0.3436, 0.1767, 0.6088], ["Ga", 0.5036, 0.5074, 0.6083], ["Ga", 0.6754, 0.8436, 0.6122], ["Ga", 0.499, 0.0059, 0.6106], ["Ga", 0.672, 0.3438, 0.6106], ["Ga", 0.8456, 0.6783, 0.6102], ["Ga", 0.835, 0.1731, 0.6116], ["N", 0.1707, 0.6737, 0.5965], ["N", 0.3366, 0.0055, 0.5957], ["N", 0.1733, 0.1735, 0.5971], ["N", 0.3353, 0.506, 0.5961], ["N", 0.5045, 0.8389, 0.5982], ["N", 0.5073, 0.343, 0.5949], ["N", 0.6749, 0.6768, 0.5979], ["N", 0.8374, 0.0074, 0.5961], ["N", 0.6662, 0.1732, 0.5972], ["N", 0.8382, 0.5077, 0.5958], ["N", 0.0079, 0.8424, 0.5953], ["N", 0.0013, 0.3353, 0.5961], ["Ga", 0.1672, 0.6677, 0.5541], ["Ga", 0.3337, 0.0002, 0.5537], ["Ga", 0.1676, 0.1677, 0.5541], ["Ga", 0.333, 0.5008, 0.5539], ["Ga", 0.5007, 0.8339, 0.5548], ["Ga", 0.5015, 0.3344, 0.5532], ["Ga", 0.6686, 0.6688, 0.5544], ["Ga", 0.8334, 0.001, 0.5541], ["Ga", 0.6668, 0.1677, 0.5545], ["Ga", 0.8337, 0.5007, 0.5538], ["Ga", 0.0013, 0.8343, 0.5535], ["Ga", 0.9997, 0.3329, 0.554], ["N", 0.0, 0.5, 0.54], ["N", 0.1667, 0.8333, 0.54], ["N", 0.0, 0.0, 0.54], ["N", 0.1667, 0.3333, 0.54], ["N", 0.3333, 0.6667, 0.54], ["N", 0.3333, 0.1667, 0.54], ["N", 0.5, 0.5, 0.54], ["N", 0.6667, 0.8333, 0.54], ["N", 0.5, 0.0, 0.54], ["N", 0.6667, 0.3333, 0.54], ["N", 0.8333, 0.6667, 0.54], ["N", 0.8333, 0.1667, 0.54], ["Ga", 0.0, 0.5, 0.4974], ["Ga", 0.1667, 0.8333, 0.4974], ["Ga", 0.0, 0.0, 0.4974], ["Ga", 0.1667, 0.3333, 0.4974], ["Ga", 0.3333, 0.6667, 0.4974], ["Ga", 0.3333, 0.1667, 0.4974], ["Ga", 0.5, 0.5, 0.4974], ["Ga", 0.6667, 0.8333, 0.4974], ["Ga", 0.5, 0.0, 0.4974], ["Ga", 0.6667, 0.3333, 0.4974], ["Ga", 0.8333, 0.6667, 0.4974], ["Ga", 0.8333, 0.1667, 0.4974], ["N", 0.1667, 0.6667, 0.4835], ["N", 0.3333, 1.0, 0.4835], ["N", 0.1667, 0.1667, 0.4835], ["N", 0.3333, 0.5, 0.4835], ["N", 0.5, 0.8333, 0.4835], ["N", 0.5, 0.3333, 0.4835], ["N", 0.6667, 0.6667, 0.4835], ["N", 0.8333, 1.0, 0.4835], ["N", 0.6667, 0.1667, 0.4835], ["N", 0.8333, 0.5, 0.4835], ["N", 0.0, 0.8333, 0.4835], ["N", 1.0, 0.3333, 0.4835], ["Ga", 0.1667, 0.6667, 0.4409], ["Ga", 0.3333, 1.0, 0.4409], ["Ga", 0.1667, 0.1667, 0.4409], ["Ga", 0.3333, 0.5, 0.4409], ["Ga", 0.5, 0.8333, 0.4409], ["Ga", 0.5, 0.3333, 0.4409], ["Ga", 0.6667, 0.6667, 0.4409], ["Ga", 0.8333, 1.0, 0.4409], ["Ga", 0.6667, 0.1667, 0.4409], ["Ga", 0.8333, 0.5, 0.4409], ["Ga", 0.0, 0.8333, 0.4409], ["Ga", 1.0, 0.3333, 0.4409], ["N", 0.0, 0.5, 0.427], ["N", 0.1667, 0.8333, 0.427], ["N", 0.0, 0.0, 0.427], ["N", 0.1667, 0.3333, 0.427], ["N", 0.3333, 0.6667, 0.427], ["N", 0.3333, 0.1667, 0.427], ["N", 0.5, 0.5, 0.427], ["N", 0.6667, 0.8333, 0.427], ["N", 0.5, 0.0, 0.427], ["N", 0.6667, 0.3333, 0.427], ["N", 0.8333, 0.6667, 0.427], ["N", 0.8333, 0.1667, 0.427], ["Ga", 0.0, 0.5, 0.3844], ["Ga", 0.1667, 0.8333, 0.3844], ["Ga", 0.0, 0.0, 0.3844], ["Ga", 0.1667, 0.3333, 0.3844], ["Ga", 0.3333, 0.6667, 0.3844], ["Ga", 0.3333, 0.1667, 0.3844], ["Ga", 0.5, 0.5, 0.3844], ["Ga", 0.6667, 0.8333, 0.3844], ["Ga", 0.5, 0.0, 0.3844], ["Ga", 0.6667, 0.3333, 0.3844], ["Ga", 0.8333, 0.6667, 0.3844], ["Ga", 0.8333, 0.1667, 0.3844], ["N", 0.1667, 0.6667, 0.3705], ["N", 0.3333, 1.0, 0.3705], ["N", 0.1667, 0.1667, 0.3705], ["N", 0.3333, 0.5, 0.3705], ["N", 0.5, 0.8333, 0.3705], ["N", 0.5, 0.3333, 0.3705], ["N", 0.6667, 0.6667, 0.3705], ["N", 0.8333, 1.0, 0.3705], ["N", 0.6667, 0.1667, 0.3705], ["N", 0.8333, 0.5, 0.3705], ["N", 0.0, 0.8333, 0.3705], ["N", 1.0, 0.3333, 0.3705], ["H", 0.3333, 1.0, 0.3483], ["H", 0.1667, 0.1667, 0.3483], ["H", 0.3333, 0.5, 0.3483], ["H", 0.5, 0.8333, 0.3483], ["H", 0.6667, 0.6667, 0.3483], ["H", 0.6667, 0.1667, 0.3483], ["H", 0.8333, 0.5, 0.3483], ["H", 0.0, 0.8333, 0.3483], ["H", 1.0, 0.3333, 0.3483], ["Ga", 0.9946, 0.4978, 0.9994], ["Ga", 0.1728, 0.8365, 0.0003], ["Ga", 0.0066, 0.9986, 0.9987], ["Ga", 0.1635, 0.3302, 0.998], ["Ga", 0.329, 0.6582, 0.9952], ["Ga", 0.3391, 0.1748, 0.0009], ["Ga", 0.5029, 0.5002, 0.003], ["Ga", 0.6649, 0.8286, 0.0051], ["Ga", 0.5042, 0.0021, 0.0011], ["Ga", 0.6703, 0.3342, 0.9979], ["Ga", 0.8355, 0.6704, 0.9998], ["Ga", 0.8368, 0.1619, 0.0012], ["N", 0.1677, 0.665, 0.0117], ["N", 0.3393, 0.0051, 0.0141], ["N", 0.1683, 0.1691, 0.0139], ["N", 0.3307, 0.4967, 0.0125], ["N", 0.4917, 0.8275, 0.0134], ["N", 0.5062, 0.3352, 0.0152], ["N", 0.6672, 0.6647, 0.0165], ["N", 0.8378, 0.9954, 0.0149], ["N", 0.6723, 0.1682, 0.014], ["N", 0.8326, 0.5016, 0.0136], ["N", 0.0063, 0.835, 0.0139], ["N", 0.9998, 0.3326, 0.0138], ["Ga", 0.1673, 0.6664, 0.0553], ["Ga", 0.3341, 0.0009, 0.0565], ["Ga", 0.1668, 0.1674, 0.0562], ["Ga", 0.3322, 0.4997, 0.0557], ["Ga", 0.497, 0.8318, 0.0563], ["Ga", 0.5013, 0.3332, 0.0569], ["Ga", 0.6673, 0.6658, 0.0578], ["Ga", 0.8352, 0.0001, 0.057], ["Ga", 0.6678, 0.1677, 0.0564], ["Ga", 0.8328, 0.4999, 0.0559], ["Ga", 0.0006, 0.8339, 0.0562], ["Ga", 0.0004, 0.3335, 0.0562], ["N", 0.0, 0.5, 0.0704], ["N", 0.1667, 0.8333, 0.0704], ["N", 0.0, 0.0, 0.0704], ["N", 0.1667, 0.3333, 0.0704], ["N", 0.3333, 0.6667, 0.0704], ["N", 0.3333, 0.1667, 0.0704], ["N", 0.5, 0.5, 0.0704], ["N", 0.6667, 0.8333, 0.0704], ["N", 0.5, 0.0, 0.0704], ["N", 0.6667, 0.3333, 0.0704], ["N", 0.8333, 0.6667, 0.0704], ["N", 0.8333, 0.1667, 0.0704], ["Ga", 0.0, 0.5, 0.113], ["Ga", 0.1667, 0.8333, 0.113], ["Ga", 0.0, 0.0, 0.113], ["Ga", 0.1667, 0.3333, 0.113], ["Ga", 0.3333, 0.6667, 0.113], ["Ga", 0.3333, 0.1667, 0.113], ["Ga", 0.5, 0.5, 0.113], ["Ga", 0.6667, 0.8333, 0.113], ["Ga", 0.5, 0.0, 0.113], ["Ga", 0.6667, 0.3333, 0.113], ["Ga", 0.8333, 0.6667, 0.113], ["Ga", 0.8333, 0.1667, 0.113], ["N", 0.1667, 0.6667, 0.1269], ["N", 0.3333, 1.0, 0.1269], ["N", 0.1667, 0.1667, 0.1269], ["N", 0.3333, 0.5, 0.1269], ["N", 0.5, 0.8333, 0.1269], ["N", 0.5, 0.3333, 0.1269], ["N", 0.6667, 0.6667, 0.1269], ["N", 0.8333, 1.0, 0.1269], ["N", 0.6667, 0.1667, 0.1269], ["N", 0.8333, 0.5, 0.1269], ["N", 0.0, 0.8333, 0.1269], ["N", 1.0, 0.3333, 0.1269], ["Ga", 0.1667, 0.6667, 0.1695], ["Ga", 0.3333, 1.0, 0.1695], ["Ga", 0.1667, 0.1667, 0.1695], ["Ga", 0.3333, 0.5, 0.1695], ["Ga", 0.5, 0.8333, 0.1695], ["Ga", 0.5, 0.3333, 0.1695], ["Ga", 0.6667, 0.6667, 0.1695], ["Ga", 0.8333, 1.0, 0.1695], ["Ga", 0.6667, 0.1667, 0.1695], ["Ga", 0.8333, 0.5, 0.1695], ["Ga", 0.0, 0.8333, 0.1695], ["Ga", 1.0, 0.3333, 0.1695], ["N", 0.0, 0.5, 0.1834], ["N", 0.1667, 0.8333, 0.1834], ["N", 0.0, 0.0, 0.1834], ["N", 0.1667, 0.3333, 0.1834], ["N", 0.3333, 0.6667, 0.1834], ["N", 0.3333, 0.1667, 0.1834], ["N", 0.5, 0.5, 0.1834], ["N", 0.6667, 0.8333, 0.1834], ["N", 0.5, 0.0, 0.1834], ["N", 0.6667, 0.3333, 0.1834], ["N", 0.8333, 0.6667, 0.1834], ["N", 0.8333, 0.1667, 0.1834], ["Ga", 0.0, 0.5, 0.226], ["Ga", 0.1667, 0.8333, 0.226], ["Ga", 0.0, 0.0, 0.226], ["Ga", 0.1667, 0.3333, 0.226], ["Ga", 0.3333, 0.6667, 0.226], ["Ga", 0.3333, 0.1667, 0.226], ["Ga", 0.5, 0.5, 0.226], ["Ga", 0.6667, 0.8333, 0.226], ["Ga", 0.5, 0.0, 0.226], ["Ga", 0.6667, 0.3333, 0.226], ["Ga", 0.8333, 0.6667, 0.226], ["Ga", 0.8333, 0.1667, 0.226], ["N", 0.1667, 0.6667, 0.2399], ["N", 0.3333, 1.0, 0.2399], ["N", 0.1667, 0.1667, 0.2399], ["N", 0.3333, 0.5, 0.2399], ["N", 0.5, 0.8333, 0.2399], ["N", 0.5, 0.3333, 0.2399], ["N", 0.6667, 0.6667, 0.2399], ["N", 0.8333, 1.0, 0.2399], ["N", 0.6667, 0.1667, 0.2399], ["N", 0.8333, 0.5, 0.2399], ["N", 0.0, 0.8333, 0.2399], ["N", 1.0, 0.3333, 0.2399], ["H", 0.3333, 1.0, 0.2621], ["H", 0.1667, 0.1667, 0.2621], ["H", 0.3333, 0.5, 0.2621], ["H", 0.5, 0.8333, 0.2621], ["H", 0.6667, 0.6667, 0.2621], ["H", 0.6667, 0.1667, 0.2621], ["H", 0.8333, 0.5, 0.2621], ["H", 0.0, 0.8333, 0.2621], ["H", 1.0, 0.3333, 0.2621], ["Ta", 0.1751, 0.1772, 0.7112], ["O", 0.1092, 0.4941, 0.7076], ["Al", 0.8545, 0.9578, 0.6743], ["O", 0.4751, 0.952, 0.8595], ["N", 0.5988, 0.6683, 0.9118], ["O", 0.7986, 0.1506, 0.6502], ["O", 0.6883, 0.0056, 0.7003], ["O", 0.2112, 0.7634, 0.7591], ["O", 0.4596, 0.7421, 0.7595], ["Al", 0.746, 0.2739, 0.8399], ["O", 0.6441, 0.5116, 0.6978], ["O", 0.3968, 0.4878, 0.8425], ["O", 0.093, 0.9056, 0.7919], ["Al", 0.6725, 0.9685, 0.9495], ["O", 0.1478, 0.7015, 0.8102], ["O", 0.639, 0.0883, 0.8215], ["Al", 0.9971, 0.1478, 0.9424], ["Ta", 0.5757, 0.2069, 0.7371], ["Al", 0.5778, 0.1568, 0.937], ["O", 0.1157, 0.3178, 0.9572], ["O", 0.2032, 0.0277, 0.6908], ["Al", 0.6698, 0.6822, 0.9487], ["O", 0.0962, 0.3113, 0.8585], ["O", 0.6683, 0.3803, 0.7549], ["O", 0.8366, 0.1076, 0.9617], ["O", 0.3083, 0.652, 0.6514], ["Ta", 0.7889, 0.1094, 0.7891], ["O", 0.5311, 0.5161, 0.9626], ["O", 0.4209, 0.7866, 0.8152], ["Al", 0.9974, 0.4248, 0.8713], ["O", 0.2096, 0.3124, 0.7391], ["O", 0.6801, 0.5676, 0.8552], ["O", 0.1577, 0.3475, 0.6506], ["O", 0.2877, 0.4746, 0.9061], ["Al", 0.5683, 0.6173, 0.836], ["O", 0.9324, 0.7557, 0.7481], ["O", 0.6924, 0.3965, 0.6506], ["Al", 0.8339, 0.5836, 0.8394], ["O", 0.6868, 0.9151, 0.8028], ["O", 0.5303, 0.382, 0.9072], ["Al", 0.0375, 0.8731, 0.6691], ["O", 0.3551, 0.076, 0.8124], ["O", 0.2033, 0.2228, 0.7925], ["O", 0.8519, 0.8178, 0.8875], ["Al", 0.9466, 0.1335, 0.8525], ["Ta", 0.6394, 0.7751, 0.7687], ["O", 0.9534, 0.2419, 0.7618], ["O", 0.3161, 0.2353, 0.8732], ["O", 0.57, 0.2337, 0.855], ["N", 0.981, 0.1262, 0.7009], ["Ta", 0.1514, 0.4979, 0.6677], ["Al", 0.8612, 0.5314, 0.6641], ["Al", 0.6738, 0.5561, 0.8959], ["Al", 0.3462, 0.0378, 0.6679], ["Al", 0.8378, 0.4162, 0.93], ["O", 0.3989, 0.1425, 0.755], ["Al", 0.4638, 0.229, 0.8856], ["O", 0.1165, 0.0426, 0.7445], ["O", 0.7308, 0.2208, 0.9155], ["O", 0.7681, 0.9968, 0.8633], ["Al", 0.5895, 0.9038, 0.8373], ["O", 0.1906, 0.8845, 0.6503], ["N", 0.8935, 0.8418, 0.6981], ["Al", 0.9515, 0.4709, 0.7216], ["O", 0.9604, 0.5273, 0.7581], ["O", 0.7961, 0.3048, 0.8012], ["O", 0.2113, 0.8663, 0.8725], ["Al", 0.5167, 0.3648, 0.9464], ["O", 0.5111, 0.1846, 0.6982], ["N", 0.8086, 0.971, 0.754], ["O", 0.0548, 0.0382, 0.9587], ["O", 0.1469, 0.5769, 0.8618], ["Al", 0.1381, 0.3214, 0.7724], ["Al", 0.3726, 0.9071, 0.8915], ["Al", 0.6454, 0.0124, 0.6638], ["O", 0.825, 0.7077, 0.9622], ["O", 0.6901, 0.8795, 0.6528], ["Al", 0.4799, 0.0748, 0.8345], ["O", 0.8587, 0.45, 0.8515], ["Ta", 0.2769, 0.3796, 0.871], ["O", 0.8553, 0.5893, 0.8007], ["O", 0.4003, 0.1923, 0.6473], ["O", 0.5499, 0.0167, 0.9608], ["Ta", 0.0328, 0.9009, 0.8739], ["O", 0.8153, 0.2927, 0.7183], ["N", 0.355, 0.208, 0.9598], ["O", 0.9292, 0.155, 0.8149], ["O", 0.0347, 0.0331, 0.8504], ["O", 0.4936, 0.4895, 0.6477], ["N", 0.4143, 0.0777, 0.9122], ["Ta", 0.0394, 0.7239, 0.7769], ["O", 0.5848, 0.7586, 0.8557], ["Ta", 0.2401, 0.0375, 0.9396], ["O", 0.9023, 0.6971, 0.6495], ["Al", 0.1212, 0.4688, 0.9397], ["O", 0.9805, 0.4791, 0.9595], ["Al", 0.9344, 0.9147, 0.7363], ["O", 0.4837, 0.9966, 0.6531], ["O", 0.9879, 0.9831, 0.6488], ["Al", 0.7916, 0.1212, 0.8954], ["Ta", 0.2431, 0.0865, 0.7824], ["O", 0.2956, 0.6037, 0.9546], ["O", 0.6801, 0.9546, 0.9126], ["O", 0.9999, 0.4306, 0.91], ["O", 0.6367, 0.8104, 0.9648], ["Al", 0.1426, 0.7171, 0.8487], ["Al", 0.4108, 0.6449, 0.9203], ["O", 0.3889, 0.7799, 0.9088], ["Ta", 0.3005, 0.6896, 0.7855], ["O", 0.1266, 0.0073, 0.9067], ["Al", 0.7937, 0.6588, 0.7145], ["O", 0.9861, 0.7344, 0.8494], ["O", 0.8545, 0.2409, 0.864], ["O", 0.6138, 0.6513, 0.7994], ["O", 0.8059, 0.5327, 0.9097], ["O", 0.3439, 0.3112, 0.6931], ["O", 0.2155, 0.496, 0.7853], ["O", 0.2046, 0.8821, 0.9608], ["N", 0.6583, 0.3289, 0.9566], ["O", 0.6836, 0.6895, 0.7397], ["Al", 0.808, 0.4375, 0.7795], ["O", 0.8945, 0.5716, 0.702], ["Al", 0.6949, 0.8333, 0.8875], ["Ta", 0.8379, 0.1279, 0.7246], ["Ta", 0.5167, 0.3758, 0.6732], ["O", 0.652, 0.1048, 0.7552], ["O", 0.9567, 0.145, 0.906], ["N", 0.9972, 0.4974, 0.6505]]}, "structure_after_r2scan": {"lattice_angstrom": [[9.567, 5.524, 0.0], [-9.567, 5.524, 0.0], [0.0, 0.0, 45.966]], "sites_fractional": [["Ga", 0.9998, 0.5005, 0.6091], ["Ga", 0.1685, 0.8369, 0.6103], ["Ga", 0.0003, 0.002, 0.6091], ["Ga", 0.1648, 0.3339, 0.6103], ["Ga", 0.3312, 0.6674, 0.6119], ["Ga", 0.3395, 0.1724, 0.6085], ["Ga", 0.4995, 0.5033, 0.6088], ["Ga", 0.672, 0.8408, 0.6123], ["Ga", 0.4955, 0.0028, 0.6106], ["Ga", 0.6673, 0.3394, 0.6105], ["Ga", 0.8425, 0.6739, 0.6102], ["Ga", 0.8305, 0.1705, 0.6117], ["N", 0.1679, 0.6705, 0.5965], ["N", 0.3333, 0.0021, 0.5955], ["N", 0.1694, 0.1696, 0.5971], ["N", 0.3318, 0.5025, 0.5964], ["N", 0.5009, 0.835, 0.5985], ["N", 0.5035, 0.3396, 0.595], ["N", 0.6715, 0.6733, 0.5983], ["N", 0.8346, 0.0047, 0.5964], ["N", 0.6622, 0.1701, 0.5968], ["N", 0.8342, 0.5037, 0.5958], ["N", 0.0044, 0.8383, 0.5953], ["N", 0.9978, 0.332, 0.5959], ["Ga", 0.1671, 0.6674, 0.5541], ["Ga", 0.3334, 0.9998, 0.5536], ["Ga", 0.167, 0.1672, 0.5541], ["Ga", 0.3326, 0.5004, 0.554], ["Ga", 0.5001, 0.8333, 0.5549], ["Ga", 0.5012, 0.3341, 0.5533], ["Ga", 0.668, 0.6683, 0.5546], ["Ga", 0.8332, 0.0009, 0.5542], ["Ga", 0.6661, 0.1674, 0.5544], ["Ga", 0.8332, 0.5002, 0.5538], ["Ga", 0.0009, 0.8338, 0.5535], ["Ga", 0.9991, 0.3324, 0.5539], ["N", 0.0, 0.5, 0.54], ["N", 0.1667, 0.8333, 0.54], ["N", 0.0, 0.0, 0.54], ["N", 0.1667, 0.3333, 0.54], ["N", 0.3333, 0.6667, 0.54], ["N", 0.3333, 0.1667, 0.54], ["N", 0.5, 0.5, 0.54], ["N", 0.6667, 0.8333, 0.54], ["N", 0.5, 0.0, 0.54], ["N", 0.6667, 0.3333, 0.54], ["N", 0.8333, 0.6667, 0.54], ["N", 0.8333, 0.1667, 0.54], ["Ga", 0.0, 0.5, 0.4974], ["Ga", 0.1667, 0.8333, 0.4974], ["Ga", 0.0, 0.0, 0.4974], ["Ga", 0.1667, 0.3333, 0.4974], ["Ga", 0.3333, 0.6667, 0.4974], ["Ga", 0.3333, 0.1667, 0.4974], ["Ga", 0.5, 0.5, 0.4974], ["Ga", 0.6667, 0.8333, 0.4974], ["Ga", 0.5, 0.0, 0.4974], ["Ga", 0.6667, 0.3333, 0.4974], ["Ga", 0.8333, 0.6667, 0.4974], ["Ga", 0.8333, 0.1667, 0.4974], ["N", 0.1667, 0.6667, 0.4835], ["N", 0.3333, 1.0, 0.4835], ["N", 0.1667, 0.1667, 0.4835], ["N", 0.3333, 0.5, 0.4835], ["N", 0.5, 0.8333, 0.4835], ["N", 0.5, 0.3333, 0.4835], ["N", 0.6667, 0.6667, 0.4835], ["N", 0.8333, 1.0, 0.4835], ["N", 0.6667, 0.1667, 0.4835], ["N", 0.8333, 0.5, 0.4835], ["N", 0.0, 0.8333, 0.4835], ["N", 1.0, 0.3333, 0.4835], ["Ga", 0.1667, 0.6667, 0.4409], ["Ga", 0.3333, 1.0, 0.4409], ["Ga", 0.1667, 0.1667, 0.4409], ["Ga", 0.3333, 0.5, 0.4409], ["Ga", 0.5, 0.8333, 0.4409], ["Ga", 0.5, 0.3333, 0.4409], ["Ga", 0.6667, 0.6667, 0.4409], ["Ga", 0.8333, 1.0, 0.4409], ["Ga", 0.6667, 0.1667, 0.4409], ["Ga", 0.8333, 0.5, 0.4409], ["Ga", 0.0, 0.8333, 0.4409], ["Ga", 1.0, 0.3333, 0.4409], ["N", 0.0, 0.5, 0.427], ["N", 0.1667, 0.8333, 0.427], ["N", 0.0, 0.0, 0.427], ["N", 0.1667, 0.3333, 0.427], ["N", 0.3333, 0.6667, 0.427], ["N", 0.3333, 0.1667, 0.427], ["N", 0.5, 0.5, 0.427], ["N", 0.6667, 0.8333, 0.427], ["N", 0.5, 0.0, 0.427], ["N", 0.6667, 0.3333, 0.427], ["N", 0.8333, 0.6667, 0.427], ["N", 0.8333, 0.1667, 0.427], ["Ga", 0.0, 0.5, 0.3844], ["Ga", 0.1667, 0.8333, 0.3844], ["Ga", 0.0, 0.0, 0.3844], ["Ga", 0.1667, 0.3333, 0.3844], ["Ga", 0.3333, 0.6667, 0.3844], ["Ga", 0.3333, 0.1667, 0.3844], ["Ga", 0.5, 0.5, 0.3844], ["Ga", 0.6667, 0.8333, 0.3844], ["Ga", 0.5, 0.0, 0.3844], ["Ga", 0.6667, 0.3333, 0.3844], ["Ga", 0.8333, 0.6667, 0.3844], ["Ga", 0.8333, 0.1667, 0.3844], ["N", 0.1667, 0.6667, 0.3705], ["N", 0.3333, 1.0, 0.3705], ["N", 0.1667, 0.1667, 0.3705], ["N", 0.3333, 0.5, 0.3705], ["N", 0.5, 0.8333, 0.3705], ["N", 0.5, 0.3333, 0.3705], ["N", 0.6667, 0.6667, 0.3705], ["N", 0.8333, 1.0, 0.3705], ["N", 0.6667, 0.1667, 0.3705], ["N", 0.8333, 0.5, 0.3705], ["N", 0.0, 0.8333, 0.3705], ["N", 1.0, 0.3333, 0.3705], ["H", 0.3333, 1.0, 0.3483], ["H", 0.1667, 0.1667, 0.3483], ["H", 0.3333, 0.5, 0.3483], ["H", 0.5, 0.8333, 0.3483], ["H", 0.6667, 0.6667, 0.3483], ["H", 0.6667, 0.1667, 0.3483], ["H", 0.8333, 0.5, 0.3483], ["H", 0.0, 0.8333, 0.3483], ["H", 1.0, 0.3333, 0.3483], ["Ga", 0.992, 0.4944, 0.9988], ["Ga", 0.1699, 0.8327, 0.0007], ["Ga", 0.0038, 0.9958, 0.9993], ["Ga", 0.1607, 0.3273, 0.9981], ["Ga", 0.3259, 0.6546, 0.9955], ["Ga", 0.3356, 0.1708, 0.0006], ["Ga", 0.5, 0.4964, 0.0031], ["Ga", 0.6623, 0.8252, 0.0052], ["Ga", 0.5013, 0.9983, 0.0013], ["Ga", 0.6672, 0.33, 0.9976], ["Ga", 0.8329, 0.6675, 0.9994], ["Ga", 0.8341, 0.1589, 0.0012], ["N", 0.165, 0.6616, 0.0119], ["N", 0.3365, 0.0017, 0.0141], ["N", 0.1658, 0.1664, 0.014], ["N", 0.3284, 0.4936, 0.0127], ["N", 0.4897, 0.8246, 0.0136], ["N", 0.5032, 0.3313, 0.015], ["N", 0.6649, 0.6616, 0.0164], ["N", 0.8353, 0.9925, 0.015], ["N", 0.6699, 0.1646, 0.014], ["N", 0.8301, 0.4986, 0.0132], ["N", 0.0034, 0.8318, 0.0139], ["N", 0.9973, 0.3297, 0.0137], ["Ga", 0.1667, 0.6656, 0.0554], ["Ga", 0.3338, 0.0007, 0.0565], ["Ga", 0.1666, 0.1673, 0.0562], ["Ga", 0.3318, 0.4992, 0.0558], ["Ga", 0.4967, 0.8315, 0.0564], ["Ga", 0.501, 0.3327, 0.0568], ["Ga", 0.6671, 0.6655, 0.0578], ["Ga", 0.8349, 0.9998, 0.0571], ["Ga", 0.6675, 0.1675, 0.0563], ["Ga", 0.8325, 0.4997, 0.0557], ["Ga", 0.0001, 0.8333, 0.0562], ["Ga", 0.0, 0.3332, 0.0561], ["N", 0.0, 0.5, 0.0704], ["N", 0.1667, 0.8333, 0.0704], ["N", 0.0, 0.0, 0.0704], ["N", 0.1667, 0.3333, 0.0704], ["N", 0.3333, 0.6667, 0.0704], ["N", 0.3333, 0.1667, 0.0704], ["N", 0.5, 0.5, 0.0704], ["N", 0.6667, 0.8333, 0.0704], ["N", 0.5, 0.0, 0.0704], ["N", 0.6667, 0.3333, 0.0704], ["N", 0.8333, 0.6667, 0.0704], ["N", 0.8333, 0.1667, 0.0704], ["Ga", 0.0, 0.5, 0.113], ["Ga", 0.1667, 0.8333, 0.113], ["Ga", 0.0, 0.0, 0.113], ["Ga", 0.1667, 0.3333, 0.113], ["Ga", 0.3333, 0.6667, 0.113], ["Ga", 0.3333, 0.1667, 0.113], ["Ga", 0.5, 0.5, 0.113], ["Ga", 0.6667, 0.8333, 0.113], ["Ga", 0.5, 0.0, 0.113], ["Ga", 0.6667, 0.3333, 0.113], ["Ga", 0.8333, 0.6667, 0.113], ["Ga", 0.8333, 0.1667, 0.113], ["N", 0.1667, 0.6667, 0.1269], ["N", 0.3333, 1.0, 0.1269], ["N", 0.1667, 0.1667, 0.1269], ["N", 0.3333, 0.5, 0.1269], ["N", 0.5, 0.8333, 0.1269], ["N", 0.5, 0.3333, 0.1269], ["N", 0.6667, 0.6667, 0.1269], ["N", 0.8333, 1.0, 0.1269], ["N", 0.6667, 0.1667, 0.1269], ["N", 0.8333, 0.5, 0.1269], ["N", 0.0, 0.8333, 0.1269], ["N", 1.0, 0.3333, 0.1269], ["Ga", 0.1667, 0.6667, 0.1695], ["Ga", 0.3333, 1.0, 0.1695], ["Ga", 0.1667, 0.1667, 0.1695], ["Ga", 0.3333, 0.5, 0.1695], ["Ga", 0.5, 0.8333, 0.1695], ["Ga", 0.5, 0.3333, 0.1695], ["Ga", 0.6667, 0.6667, 0.1695], ["Ga", 0.8333, 1.0, 0.1695], ["Ga", 0.6667, 0.1667, 0.1695], ["Ga", 0.8333, 0.5, 0.1695], ["Ga", 0.0, 0.8333, 0.1695], ["Ga", 1.0, 0.3333, 0.1695], ["N", 0.0, 0.5, 0.1834], ["N", 0.1667, 0.8333, 0.1834], ["N", 0.0, 0.0, 0.1834], ["N", 0.1667, 0.3333, 0.1834], ["N", 0.3333, 0.6667, 0.1834], ["N", 0.3333, 0.1667, 0.1834], ["N", 0.5, 0.5, 0.1834], ["N", 0.6667, 0.8333, 0.1834], ["N", 0.5, 0.0, 0.1834], ["N", 0.6667, 0.3333, 0.1834], ["N", 0.8333, 0.6667, 0.1834], ["N", 0.8333, 0.1667, 0.1834], ["Ga", 0.0, 0.5, 0.226], ["Ga", 0.1667, 0.8333, 0.226], ["Ga", 0.0, 0.0, 0.226], ["Ga", 0.1667, 0.3333, 0.226], ["Ga", 0.3333, 0.6667, 0.226], ["Ga", 0.3333, 0.1667, 0.226], ["Ga", 0.5, 0.5, 0.226], ["Ga", 0.6667, 0.8333, 0.226], ["Ga", 0.5, 0.0, 0.226], ["Ga", 0.6667, 0.3333, 0.226], ["Ga", 0.8333, 0.6667, 0.226], ["Ga", 0.8333, 0.1667, 0.226], ["N", 0.1667, 0.6667, 0.2399], ["N", 0.3333, 1.0, 0.2399], ["N", 0.1667, 0.1667, 0.2399], ["N", 0.3333, 0.5, 0.2399], ["N", 0.5, 0.8333, 0.2399], ["N", 0.5, 0.3333, 0.2399], ["N", 0.6667, 0.6667, 0.2399], ["N", 0.8333, 1.0, 0.2399], ["N", 0.6667, 0.1667, 0.2399], ["N", 0.8333, 0.5, 0.2399], ["N", 0.0, 0.8333, 0.2399], ["N", 1.0, 0.3333, 0.2399], ["H", 0.3333, 1.0, 0.2621], ["H", 0.1667, 0.1667, 0.2621], ["H", 0.3333, 0.5, 0.2621], ["H", 0.5, 0.8333, 0.2621], ["H", 0.6667, 0.6667, 0.2621], ["H", 0.6667, 0.1667, 0.2621], ["H", 0.8333, 0.5, 0.2621], ["H", 0.0, 0.8333, 0.2621], ["H", 1.0, 0.3333, 0.2621], ["Ta", 0.1558, 0.1593, 0.71], ["O", 0.0876, 0.4716, 0.7075], ["Al", 0.849, 0.9405, 0.6742], ["O", 0.4584, 0.9326, 0.8591], ["N", 0.5864, 0.6542, 0.9119], ["O", 0.7869, 0.1493, 0.6499], ["O", 0.6612, 0.9974, 0.7015], ["O", 0.1937, 0.7383, 0.7587], ["O", 0.4412, 0.7179, 0.759], ["Al", 0.7302, 0.2553, 0.8404], ["O", 0.6261, 0.4904, 0.6995], ["O", 0.3819, 0.4736, 0.8439], ["O", 0.0803, 0.8874, 0.7907], ["Al", 0.6661, 0.9604, 0.9496], ["O", 0.1329, 0.6825, 0.8102], ["O", 0.6243, 0.0694, 0.8218], ["Al", 0.9902, 0.1403, 0.9429], ["Ta", 0.5656, 0.1911, 0.7365], ["Al", 0.5686, 0.1459, 0.9366], ["O", 0.1093, 0.3096, 0.9576], ["O", 0.1911, 0.0125, 0.6907], ["Al", 0.6615, 0.6733, 0.9487], ["O", 0.0829, 0.292, 0.8579], ["O", 0.6479, 0.3592, 0.7562], ["O", 0.8298, 0.1001, 0.962], ["O", 0.2971, 0.6394, 0.6517], ["Ta", 0.7727, 0.0916, 0.7894], ["O", 0.5257, 0.5067, 0.9628], ["O", 0.4055, 0.7653, 0.8149], ["Al", 0.9809, 0.4084, 0.8712], ["O", 0.1862, 0.2929, 0.7377], ["O", 0.6659, 0.5514, 0.8553], ["O", 0.1441, 0.3348, 0.6504], ["O", 0.268, 0.4633, 0.9077], ["Al", 0.5533, 0.6004, 0.8365], ["O", 0.918, 0.7365, 0.748], ["O", 0.6819, 0.3873, 0.6507], ["Al", 0.8192, 0.5665, 0.8395], ["O", 0.6695, 0.8958, 0.8023], ["O", 0.5213, 0.3701, 0.9073], ["Al", 0.0314, 0.859, 0.6693], ["O", 0.3406, 0.0595, 0.8118], ["O", 0.1874, 0.2032, 0.7911], ["O", 0.8377, 0.7989, 0.8877], ["Al", 0.9347, 0.1148, 0.8518], ["Ta", 0.6211, 0.7541, 0.7689], ["O", 0.9333, 0.224, 0.7614], ["O", 0.3008, 0.2249, 0.8751], ["O", 0.5532, 0.2158, 0.8549], ["N", 0.9577, 0.1046, 0.7001], ["Ta", 0.1401, 0.4852, 0.668], ["Al", 0.8514, 0.5189, 0.6637], ["Al", 0.6647, 0.5443, 0.8959], ["Al", 0.34, 0.029, 0.6682], ["Al", 0.8301, 0.4058, 0.9299], ["O", 0.3843, 0.12, 0.7538], ["Al", 0.45, 0.2164, 0.8858], ["O", 0.1004, 0.026, 0.7435], ["O", 0.7206, 0.2066, 0.9151], ["O", 0.7589, 0.9817, 0.8636], ["Al", 0.5706, 0.8838, 0.8368], ["O", 0.1855, 0.875, 0.6501], ["N", 0.8822, 0.8231, 0.698], ["Al", 0.9312, 0.4499, 0.7215], ["O", 0.9411, 0.5053, 0.758], ["O", 0.7812, 0.286, 0.8018], ["O", 0.1977, 0.848, 0.8726], ["Al", 0.51, 0.3553, 0.9464], ["O", 0.4951, 0.1709, 0.6976], ["N", 0.7917, 0.9525, 0.7535], ["O", 0.049, 0.031, 0.9591], ["O", 0.1314, 0.5571, 0.8612], ["Al", 0.1184, 0.2995, 0.7718], ["Al", 0.3598, 0.8928, 0.8917], ["Al", 0.6389, 0.0084, 0.6641], ["O", 0.8182, 0.7006, 0.9617], ["O", 0.6876, 0.8773, 0.6533], ["Al", 0.4634, 0.0568, 0.8344], ["O", 0.8416, 0.4319, 0.8519], ["Ta", 0.2604, 0.3677, 0.8723], ["O", 0.8405, 0.5705, 0.8008], ["O", 0.3896, 0.1819, 0.6471], ["O", 0.5431, 0.0082, 0.9608], ["Ta", 0.0192, 0.8822, 0.8741], ["O", 0.7894, 0.2737, 0.7192], ["N", 0.349, 0.1975, 0.9593], ["O", 0.9159, 0.1347, 0.8143], ["O", 0.0225, 0.0138, 0.8503], ["O", 0.484, 0.4783, 0.6481], ["N", 0.4037, 0.065, 0.912], ["Ta", 0.0236, 0.703, 0.7768], ["O", 0.5731, 0.7442, 0.8557], ["Ta", 0.2285, 0.026, 0.9399], ["O", 0.8967, 0.6861, 0.6494], ["Al", 0.1158, 0.4587, 0.9387], ["O", 0.9759, 0.4712, 0.9591], ["Al", 0.9184, 0.8949, 0.7364], ["O", 0.4766, 0.989, 0.6525], ["O", 0.9818, 0.9695, 0.6487], ["Al", 0.7843, 0.1084, 0.8956], ["Ta", 0.2299, 0.0683, 0.7812], ["O", 0.2894, 0.5959, 0.9553], ["O", 0.6735, 0.942, 0.913], ["O", 0.9875, 0.4162, 0.9098], ["O", 0.6308, 0.8025, 0.965], ["Al", 0.1291, 0.6995, 0.8487], ["Al", 0.4012, 0.634, 0.9211], ["O", 0.3795, 0.7677, 0.9088], ["Ta", 0.2833, 0.6664, 0.7855], ["O", 0.1156, 0.991, 0.9066], ["Al", 0.7789, 0.6404, 0.7146], ["O", 0.9726, 0.7164, 0.8491], ["O", 0.843, 0.2247, 0.8637], ["O", 0.5967, 0.6315, 0.7997], ["O", 0.7979, 0.5221, 0.9096], ["O", 0.3254, 0.2951, 0.6924], ["O", 0.1965, 0.4728, 0.7852], ["O", 0.1965, 0.8725, 0.961], ["N", 0.6524, 0.3195, 0.9563], ["O", 0.6702, 0.6728, 0.74], ["Al", 0.7911, 0.4172, 0.7799], ["O", 0.8782, 0.553, 0.7018], ["Al", 0.6835, 0.8199, 0.8875], ["Ta", 0.8173, 0.1075, 0.7248], ["Ta", 0.502, 0.361, 0.6736], ["O", 0.6349, 0.0867, 0.7564], ["O", 0.95, 0.1345, 0.9066], ["N", 0.9893, 0.4877, 0.6501]]}, "definitions": "The barrier for holes is the channel's valence edge less the insulator's, and that for electrons is the insulator's conduction edge less the channel's. By our own rule, the glass's valence edge passes over one filled level for every 20 anions, which in oxides usually puts it 0.2 to 0.7 eV under the highest, and with nitrogen can put it further. Its conduction edge passes over up to as many empty levels that are spread over fewer than ten atoms.", "run_times": ["r²SCAN and HSE06 on the channel's crystal (4 atoms): 11 s on 16 vCPUs (Intel Xeon).", "melt, quench and vibrations of the glass with PET-MAD, 6 runs (117 atoms): 2,170 to 2,951 s each on 4 vCPUs (AMD EPYC).", "r²SCAN relaxation of the glass in the DFT code, 6 runs (117 atoms): 241 to 539 s each on 16 vCPUs (AMD EPYC, Intel Xeon).", "levels of the glass in the DFT code, once with HSE06 and twice with dielectric-dependent PBE0, 6 runs (117 atoms): 189 to 455 s each on 16 vCPUs (AMD EPYC).", "melt and quench of the insulator on the channel with PET-MAD, 10 runs (296 atoms): 775 to 1,943 s each on 16 vCPUs (AMD EPYC, Intel Xeon).", "r²SCAN relaxation of the stack in the DFT code, 10 runs (386 atoms): 310 to 658 s each on 16 vCPUs (AMD EPYC, Intel Xeon)."]}